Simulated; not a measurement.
{"formula": "Ag5Au3S4", "space_group": "P1", "property": "band gap under pressure", "method": {"name": "r²SCAN, from cells of slightly less and more volume with the shape and atoms relaxed, at 0 K", "program": "dft", "known_error": "In our tests of r²SCAN on nine mostly stiff crystals without moments, the gap's dE/d ln V was on average 1.0 eV from the measured one and its dE/dP 7 meV per GPa, though a soft crystal's error per GPa can be many times that."}, "notes": ["The slopes leave out spin–orbit coupling, which can change them.", "The remaining notes are on the crystal's structure and ground state.", "r²SCAN puts Cu's and Ag's filled d levels too high, so such a compound's gap is typically 0.6 to 1.1 eV too narrow, and can close."], "caution": "Some of these results are doubtful; see the notes after them.", "values": {"gap_slope_with_pressure_meV_per_GPa": -30.2, "gap_slope_with_log_volume_eV": 1.35, "least_direct_gap_slope_with_log_volume_eV": -0.82, "hydrostatic_bulk_modulus_GPa": 44.7}, "structure": {"cell": {"a": 4.853, "b": 5.395, "c": 10.101, "alpha": 93.04, "beta": 107.06, "gamma": 93.33}, "sites": [["Ag", "1a", 0, 0, 0], ["Ag", "1a", 0.1935, 0.257, 0.6865], ["Ag", "1a", 0.4726, 0.3396, 0.3743], ["Ag", "1a", 0.6096, -0.0032, 0.1691], ["Ag", "1a", 0.731, 0.4851, 0.0319], ["Au", "1a", 0.163, 0.7879, 0.2746], ["Au", "1a", 0.5572, 0.7282, 0.7748], ["Au", "1a", 0.8606, 0.765, 0.5306], ["S", "1a", 0.2845, 0.4856, 0.1308], ["S", "1a", 0.4328, 0.046, 0.9049], ["S", "1a", 0.7073, 0.4352, 0.639], ["S", "1a", 0.989, 0.0786, 0.4055]], "relaxed_in": "r²SCAN", "starting_structure": "a calculated one from the Alexandria database"}, "ground_state": {"method": "r²SCAN", "program": "dft", "energy_above_hull_meV_per_atom": 28, "band_gap_eV": 0.84, "band_gap_with_spin_orbit_eV": 0.81, "magnetic_order": "none"}, "notes_on_the_results": {"notes": ["With 2% less and more volume (steps of 0.02 in ln V), and the shape and atoms relaxed, the pressure changes by +1.01 and −0.77 GPa, which is a bulk modulus of 44.7 GPa. Each 1% of volume changes a by 0.16%, b by 1.14% and c by −0.39%, and the angles too.", "The r²SCAN gap changes by −30 meV when squeezed and by +24 meV when stretched, so dE/d ln V is 1.35 eV and dE/dP is −30.2 meV per GPa.", "The least direct gap changes by +13 meV when squeezed and by −20 meV when stretched, so its dE/d ln V is −0.82 eV and its dE/dP is 18.4 meV per GPa.", "A slope of under 1 eV in the volume is within the method's error, so even its sign is unsure.", "The remaining notes are on the crystal's structure and ground state.", "The crystal's relaxation moved far from the starting structure."]}, "run_times": {"this_property": ["r²SCAN relaxation in a fixed cell, 11 runs (12 atoms, 160 k-points): from 23 s to 68 s (both of those: 4 steps) on 16 vCPUs, summing to 6.7 min.", "r²SCAN single point with band energies, 3 runs (12 atoms, 108 k-points, bands at 95 k-points): 11 to 17 s each on 16 vCPUs (AMD EPYC), summing to 43 s.", "Together these used 2.0 vCPU-hours."]}}